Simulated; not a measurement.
{"formula": "MgIr2Sn", "space_group": "Fm-3m", "property": "optical response and colour of a metal", "method": {"name": "r²SCAN", "program": "dft", "known_error": "In our tests on 21 metals, its reflectance near 633 nm missed the measured one by 4 percentage points in the median, but by 19 to 28 in copper, TiN and AuAl₂, and in an earlier test by 38 in VN."}, "notes": ["The spectrum is that of independent particles, without local fields or spin–orbit coupling. The free electrons' damping isn't calculated, but taken as 0.1 eV. The transitions between bands are smeared by 0.1 eV, and their lifetimes, which would smooth peaks and dips, are left out.", "A reflectance is a flat surface's at normal incidence, and the colour is that of its mirror reflection in daylight. They and ε are means over polarisations. The film is free-standing and has that mean ε, and the sunlight is AM1.5G. The sphere is far smaller than the wavelength, and a value for a range is a mean over photon energy. The dip is the lowest clear local minimum from 390 to 750 nm, and its place is only rough.", "The lowest plasmon is taken as the first energy at which ε₁ rises through zero with an ε₂ under 2, or under 5 if that zero is sharp. The strongest peak of energy loss can lie far higher. Over 8 eV ε₁ often grazes zero, so the plasmon can be many eV wide, and another zero could have counted. Its energy hasn't been tested against measurement."], "structure": {"cell": {"a": 6.308}, "sites": [["Mg", "4a", 0, 0, 0], ["Ir", "8c", 0.25, 0.25, 0.25], ["Sn", "4b", 0.5, 0.5, 0.5]], "relaxed_in": "r²SCAN", "starting_structure": "a calculated one from the Open Quantum Materials Database"}, "values": {"unscreened_plasma_energy_of_free_electrons_eV": 4.34, "lowest_plasmon_eV": 17.99, "interband_onset_eV": null, "reflectance_percent": {"450 nm": 51, "550 nm": 46, "633 nm": 47, "650 nm": 48}, "permittivity_at_633_nm": {"ε1": 3.3, "ε2": 16}, "dip_in_reflectance": {"wavelength_nm": 580, "reflectance_percent": 46}, "interband_ε2": {"0.5 eV": 31, "0.75 eV": 33, "1 eV": 29, "1.25 eV": 24, "1.5 eV": 20, "2 eV": 16, "3 eV": 11, "5 eV": 6.2}, "colour_CIELAB": {"L*": 74, "a*": -1, "b*": -2, "C*": 2}, "sunlight_absorbed_by_an_opaque_piece_percent": 47, "daylight_through_a_10_nm_film_percent": 27, "absorption_of_a_small_sphere_in_water_um2_per_um3": {"400 to 700 nm": 15, "700 to 1350 nm": 6.3}, "mean_interband_ε2_from_800_to_2500_nm": 28}, "ground_state": {"method": "r²SCAN", "program": "dft", "energy_above_hull_meV_per_atom": 18, "magnetic_order": "none"}, "notes_on_the_results": {"notes": ["The mean ε₁ first rises through zero at 1.40 eV, but with an ε₂ of 22 that is too damped to count as a plasmon. The lowest zero that is sharp, or has little loss, is the plasmon at 17.99 eV.", "Up to 8 eV, the mean ε₂ of the transitions between bands has local peaks of 34 at 0.7 eV and 12 at 5.4 eV. It is already over 1 at 0.3 eV, the lowest energy that is looked at, so no onset is given. A clear window, in which it stays under 1 just above the plasmon, is looked for only where the plasmon lies under 5 eV.", "Between 0.5 and 5 eV, a small sphere of it in water absorbs with its most prominent peak at 4.52 eV, where its cross-section for each volume is 52 μm² per μm³ and ε is 0.63 + 6.8i. The sphere's plasmon needs ε₁ near −3.5 and a small ε₂.", "The remaining notes are on the crystal's structure and ground state.", "Spin–orbit coupling takes the ground state's density of states at the Fermi level from 0.41 to 0.27 per eV per atom."]}, "run_times": {"this_property": ["r²SCAN single point with independent-particle optics (4 atoms, 1,024 k-points, 60 bands, k·p interpolation between the k-points): 33 s on 4 vCPUs (AMD EPYC)."]}}